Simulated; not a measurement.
{"formula": "RbLaMgBr6", "space_group": "P-31c", "property": "electric field gradients and quadrupole couplings", "method": {"name": "r²SCAN+rVV10", "program": "dft", "known_error": "In our tests on 74 crystals, 83 quadrupole couplings of various elements lay typically 10% from the measured ones, and within 25% four times in five, though small ones can be far off."}, "notes": ["The gradients are for atoms at rest. Vzz is the tensor's principal value of largest size. A coupling is the size of eQVzz/h, for the isotope's tabulated quadrupole moment Q (Stone, IAEA, INDC(NDS)-0833, 2021).", "The remaining notes are on the crystal's structure and ground state.", "The gap of a halide in r²SCAN+rVV10 is typically 25 to 35% too narrow, by our tests."], "structure": {"cell": {"a": 7.336, "c": 14.213}, "sites": [["Rb", "2b", 0, 0, 0], ["La", "2c", "1/3", "2/3", 0.25], ["Mg", "2d", "2/3", "1/3", 0.25], ["Br", "12i", 0.0266, 0.3863, 0.6374]], "relaxed_in": "r²SCAN+rVV10", "starting_structure": "a calculated one from the Alexandria database"}, "values": {"sites": {"Rb": {"Vzz_1e21_V_per_m2": -0.49, "asymmetry": 0.0, "isotope": "87Rb", "quadrupole_coupling_size_MHz": 1.59, "highest_NQR_line_MHz": 0.795}, "La": {"Vzz_1e21_V_per_m2": 3.3, "asymmetry": 0.0, "isotope": "139La", "quadrupole_coupling_size_MHz": 16.4, "highest_NQR_line_MHz": 3.52}, "Mg": {"Vzz_1e21_V_per_m2": -0.168, "asymmetry": 0.0, "isotope": "25Mg", "quadrupole_coupling_size_MHz": 0.81, "highest_NQR_line_MHz": 0.243}, "Br": {"Vzz_1e21_V_per_m2": -8.32, "asymmetry": 0.73, "Vzz_axis": "at 90° to its shortest bond (to Mg)", "isotope": "79Br", "quadrupole_coupling_size_MHz": 62.1, "highest_NQR_line_MHz": 33.7}}}, "ground_state": {"method": "r²SCAN+rVV10", "program": "dft", "energy_above_hull_meV_per_atom": 73, "magnetic_order": "none"}, "notes_on_the_results": {"notes": ["By Löwdin's projections, Br's p orbital along the axis of Vzz holds 1.91 electrons, and the two across it 1.83 each on average. These counts move charge from anions to cations, so they compare only between sites with like neighbours, and to about 0.03 electron. In our tests an imbalance of under 0.2 electron followed the gradient poorly."]}, "run_times": {"this_property": ["r²SCAN+rVV10 single point with electric field gradients (18 atoms, 75 k-points): 8 s on 16 vCPUs (AMD EPYC).", "r²SCAN+rVV10 single point (18 atoms, 75 k-points): 12 s on 16 vCPUs (Intel Xeon).", "Together these used 5.3 vCPU-minutes."]}}